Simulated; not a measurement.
{"formula": "Ba2Ca2Sb2O", "space_group": "I4/mmm", "property": "large polarons", "method": {"name": "r²SCAN+rVV10, by Fröhlich's model and Feynman's solution of it, from the band masses, the Born charges and the vibrations at Γ, with the response to a field in r²SCAN", "program": "dft", "known_error": "In our tests on six simple semiconductors and halides, the electrons' coupling lay within 20% of the value that follows from measurements in five (listed by Devreese, arXiv:cond-mat/0004497) and was half of it in CuCl (whose measured phonon we took from memory), and holes, edges of d or f bands and compounds of Pb, Bi or Po weren't tested."}, "notes": ["Spin–orbit coupling is left out. Where an edge is made of the levels of Sb, other than s levels, it can change that carrier's mass severalfold, and the other values change with the mass.", "Masses are in electron masses, at the polar phonons' energy from each band edge, and α is the Fröhlich coupling. The model leaves out short-range forces, which can trap a carrier whatever its α.", "Here k is in the reciprocal vectors of the cell that is given.", "The remaining notes are on the crystal's structure and ground state.", "Without spin–orbit coupling, a narrow gap in r²SCAN+rVV10 of a compound of Sb, Te, Hg or Tl can be too wide as well as too narrow.", "With spin–orbit coupling a gap in r²SCAN+rVV10 is usually too narrow, so it needn't be nearer the real one than the gap without."], "caution": "Some of these results are doubtful; see the notes after them.", "values": {"electron_frohlich_coupling": 0.86, "electron_polaron_binding_meV": 21, "electron_polaron_mass_m_e": 0.22, "hole_frohlich_coupling": 1.08, "hole_polaron_binding_meV": 27, "hole_polaron_mass_m_e": 0.36, "mean_longitudinal_polar_phonon_meV": 25}, "structure": {"cell": {"a": 4.881, "c": 17.634}, "sites": [["Ba", "4e", 0, 0, 0.1651], ["Ca", "4c", 0, 0.5, 0], ["Sb", "4e", 0, 0, 0.3732], ["O", "2a", 0, 0, 0]], "relaxed_in": "r²SCAN+rVV10", "starting_structure": "a calculated one, made by putting other elements into a structure from the Materials Project or the Crystallography Open Database and relaxing it with the learned potential PET-OMat"}, "ground_state": {"method": "r²SCAN+rVV10", "program": "dft", "energy_above_hull_meV_per_atom": 0, "magnetic_order": "none"}, "notes_on_the_results": {"notes": ["ε∞ is 8.01 and ε₀ is 19.6, and 1/ε∞ − 1/ε₀, as a mean over directions, is 0.0742. The longitudinal polar modes that screen most lie between 14 and 40 meV.", "Electrons, at the zone-boundary point k = (0, 0, 1): the conductivity mass is 0.18, and α uses ⟨√m⟩² = 0.22. Summed over the polar modes, α is 0.86, and with a mean phonon of 24 meV the length √(ħ/2mω) is 26.9 Å. The polaron is bound by 21.2 meV, and its mass is 0.22. With the band's anisotropy, the coupling is taken to add to the polaron's mass as α = 1.00 would in a round band. By direction and band, the masses run from about 0.13 to 0.94 or more, so one mass stands for them only roughly.", "Holes, at the zone-boundary point k = (0, 0, 1): the conductivity mass is 0.28, and α uses ⟨√m⟩² = 0.33, over 2 bands. Summed over the polar modes, α is 1.08, and with a mean phonon of 24 meV the length √(ħ/2mω) is 21.7 Å. The polaron is bound by 26.6 meV, and its mass is 0.36. With the band's anisotropy, the coupling is taken to add to the polaron's mass as α = 1.37 would in a round band. By direction and band, the masses run from about 0.10 to 2.7 or more, so one mass stands for them only roughly.", "With so narrow a calculated gap, ε∞ and a light band's mass can be far off, and the polarons' values with them."]}, "run_times": {"this_property": ["r²SCAN+rVV10 finite-difference Γ-point phonons with their ground state (7 atoms, 243 k-points): 40 s on 16 vCPUs (AMD EPYC).", "r²SCAN DFPT permittivity and Born charges with their ground state (7 atoms, 243 k-points, further k-points of its own for the field's response): 36 s on 16 vCPUs (AMD EPYC).", "r²SCAN+rVV10 single point with band energies (7 atoms, 100 k-points, bands at 49 k-points): 9 s on 4 vCPUs (AMD EPYC).", "Together these used 21 vCPU-minutes."]}}